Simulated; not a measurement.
{"formula": "Sm2CoGa8", "space_group": "P4/mmm", "property": "optical response and colour of a metal", "method": {"name": "r²SCAN", "program": "our DFT code", "known_error": "In our tests on 21 metals, its reflectance near 633 nm missed the measured one by 4 percentage points in the median, but by 19 to 28 in copper, TiN and AuAl₂, and in an earlier test by 38 in VN."}, "notes": ["The spectrum is that of independent particles, without local fields or spin–orbit coupling. The free electrons' damping isn't calculated, but taken as 0.1 eV. The transitions between bands are smeared by 0.1 eV, and their lifetimes, which would smooth peaks and dips, are left out.", "A reflectance is a flat surface's at normal incidence, and the colour is that of its mirror reflection in daylight. They and ε are means over polarisations. The film is free-standing and has that mean ε, and the sunlight is AM1.5G. The sphere is far smaller than the wavelength, and a value for a range is a mean over photon energy. The dip is the lowest clear local minimum from 390 to 750 nm, and its place is only rough.", "The 4f electrons of Sm are held in the core, so every transition from or to them is missing.", "The lowest plasmon is taken as the first energy at which ε₁ rises through zero with an ε₂ under 2, or under 5 if that zero is sharp. The strongest peak of energy loss can lie far higher. Over 8 eV ε₁ often grazes zero, so the plasmon can be many eV wide, and another zero could have counted. Its energy hasn't been tested against measurement.", "The remaining notes are on the crystal's structure and ground state.", "Sm is calculated as trivalent, with its 4f electrons held in the core, so their moment and levels are left out. Its PAW file is pslibrary's, regenerated with an added f projector that was set by agreement with VASP.", "r²SCAN puts the magnetic metals Cr, Fe and Co too low in energy beside many of their compounds, so one that has been made can seem unstable, most of all where that element is among its competing phases."], "structure": {"cell": {"a": 4.244, "c": 11.161}, "sites": [["Sm", "2g", 0, 0, 0.3044], ["Co", "1a", 0, 0, 0], ["Ga", "2e", 0, 0.5, 0.5], ["Ga", "2h", 0.5, 0.5, 0.3017], ["Ga", "4i", 0, 0.5, 0.1133]], "relaxed_in": "r²SCAN", "starting_structure": "a calculated one from the Materials Project"}, "values": {"unscreened_plasma_energy_of_free_electrons_eV": 5.03, "least_unscreened_plasma_energy_over_polarisations_eV": 3.19, "polarisation_of_plasmon_and_onset": "across c", "lowest_plasmon_eV": 14.58, "interband_onset_eV": null, "reflectance_percent": {"450 nm": 60, "550 nm": 61, "633 nm": 65, "650 nm": 64}, "permittivity_at_633_nm": {"ε1": -5.6, "ε2": 31}, "dip_in_reflectance": {"wavelength_nm": 480, "reflectance_percent": 59}, "interband_ε2": {"0.5 eV": 40, "0.75 eV": 34, "1 eV": 40, "1.25 eV": 35, "1.5 eV": 36, "2 eV": 29, "3 eV": 19, "5 eV": 7.1}, "plasmonic_quality_−ε1/ε2_at_633_nm": 0.18, "colour_CIELAB": {"L*": 83, "a*": 2, "b*": 2, "C*": 3}, "sunlight_absorbed_by_an_opaque_piece_percent": 36, "daylight_through_a_10_nm_film_percent": 16, "width_of_hyperbolic_range_eV": 0.0, "absorption_of_a_small_sphere_in_water_um2_per_um3": {"400 to 700 nm": 11, "700 to 1350 nm": 3.9}, "mean_interband_ε2_from_800_to_2500_nm": 37}, "ground_state": {"method": "r²SCAN", "program": "our DFT code", "energy_above_hull_meV_per_atom": 42, "magnetic_order_without_4f_moments": "none"}, "notes_on_the_results": {"notes": ["The free electrons' plasma energy is 5.03 eV (5.7 across c and 3.2 along c). The plasmon is given for light polarised across c, where the crystal conducts best. That polarisation's ε₁ first rises through zero at 1.24 eV, but with an ε₂ of 29 that is too damped to count as a plasmon. The lowest zero that is sharp, or has little loss, is the plasmon at 14.58 eV.", "For light polarised across c, the ε₂ of the transitions between bands is already over 1 at 0.3 eV, the lowest energy that is looked at, so no onset is given. A clear window, in which it stays under 1 just above the plasmon, is looked for only where the plasmon lies under 5 eV.", "At 633 nm, by axis, ε is −9.6 + 28i across c and 2.4 + 36i along c. Depending on the polarisation, it reflects 66% across c and 62% along c, a contrast of 4 points.", "The absorption of a small sphere of it in water has no strong, clear peak between 0.5 and 5 eV, but rises to 75 μm² per μm³ by 5 eV. The sphere's plasmon needs ε₁ near −3.5 and a small ε₂.", "From 0.38 eV to 1.23 eV, ε₁ is negative for one polarisation and positive for another, and that is the widest of several such stretches. But to count as hyperbolic it has to be larger in size than ε₂ in both, and no such range is 0.05 eV wide. Within that stretch it comes nearest at 0.76 eV, where ε is −31 + 32i across c and 31 + 57i along c."]}, "run_times": {"this_property": ["Our DFT code, r²SCAN single point with independent-particle optics (11 atoms, 294 k-points, 74 empty bands): 23 min on 4 vCPUs (AMD EPYC)."]}}